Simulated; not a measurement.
{"formula": "Cs3Ce2BiTe6", "space_group": "C2/m", "property": "relaxed structure and formation energy", "method": {"name": "r²SCAN+rVV10", "program": "dft", "known_error": "On compounds with a large volume per atom in our tests, it missed measured formation enthalpies by 0.06 eV per atom and volumes by 1.7% on average. Its competing phases and elements may have used any of our builds. Put on one zero, their energies agreed within 0.13 meV per atom in nine of ten, but about one magnetic run in fifty ended in another state."}, "notes": ["A learned potential took the relaxation's first steps, and DFT finished it. No distortion of lower symmetry was looked for, except any that an order of spins or orbitals brings, so the crystal may be unstable against one.", "The values with spin–orbit coupling rest on a further run, with no atom moved and the spins started along c. All the others leave it out. In our tests on four compounds of Pb, formation energies lay 0.12 eV per atom below measured enthalpies on average without the coupling, and 0.03 below with it.", "The hull is built from a list of measured and predicted phases of these elements, in the same method. Most of those were relaxed by a learned potential and then loosely by DFT, which in a few left the potential's cell as it was.", "Without spin–orbit coupling, which lowers free atoms of Tl, Pb, Bi and Po, the cohesive energy is too high.", "A label such as Cs1 counts that element's sites, in the structure's order.", "The formation energy is relative to bcc Cs, fcc Ce, rhombohedral Bi and trigonal Te.", "Our list of phases has no other structure of this formula, so none was compared.", "r²SCAN leaves the 4f electron of trivalent Ce at the Fermi level, which can make an insulator a metal. A partly filled 4f shell has several states in r²SCAN, and a calculation can end in one that is up to 0.1 eV per atom above the lowest.", "Its gap is called direct or indirect in the zone of the magnetic cell, which is twice as large as the crystal's primitive cell and folds its bands.", "With spin–orbit coupling a gap in r²SCAN+rVV10 is usually too narrow, so it needn't be nearer the real one than the gap without.", "r²SCAN+rVV10 can choose the wrong magnetic order, or give one to a crystal that really has none.", "The moment on Ce is the spin alone, without the orbital moment, which opposes the spin and is usually larger."], "caution": "Some of these results are doubtful; see the notes after them.", "structure": {"cell": {"a": 8.072, "b": 13.985, "c": 9.248, "beta": 106.93}, "sites": [["Cs", "2a", 0, 0, 0], ["Cs", "4g", 0, 0.332, 0], ["Ce", "4h", 0, 0.1665, 0.5], ["Bi", "2d", 0, 0.5, 0.5], ["Te", "4i", 0.2362, 0, 0.6966], ["Te", "8j", 0.23, 0.3353, 0.6958]], "relaxed_in": "r²SCAN+rVV10", "before_relaxation": {"source": "a calculated one from the Alexandria database", "space_group": "C2/m", "cell": {"a": 8.177, "b": 14.161, "c": 9.305, "beta": 107.05}, "sites": [["Cs", "2a", 0, 0, 0], ["Cs", "4g", 0, 0.3334, 0], ["Ce", "4h", 0, 0.1667, 0.5], ["Bi", "2d", 0, 0.5, 0.5], ["Te", "4i", 0.2333, 0, 0.6934], ["Te", "8j", 0.23, 0.3344, 0.6932]]}}, "values": {"formation_energy_eV_per_atom": -1.36, "energy_above_hull_meV_per_atom": 6, "cohesive_energy_eV_per_atom": 3.74, "band_gap_eV": 1.02, "gap_is_direct": true, "least_direct_gap_eV": 1.02, "density_g_per_cm3": 5.5, "volume_Å3_per_atom": 41.61, "magnetic_order": "antiferromagnetic", "kind_of_order_is_decided_in_this_method": false, "net_moment_μB_per_formula_unit": 0.0, "formation_energy_with_spin_orbit_eV_per_atom": -1.333, "band_gap_with_spin_orbit_eV": 0.86, "dimensions_of_bonding": 3, "is_polar": false, "nearest_neighbours_Å": {"Bi–Te": 3.17, "Ce–Te": 3.21, "Cs–Te": 3.79}, "neighbours": {"Cs1": "6 Te (4 at 3.79 and 2 at 3.82 Å) [CsTe₆ octahedron, angles 75 to 105°]", "Cs2": "6 Te (2 at 3.79, 2 at 3.80 and 2 at 3.82 Å) [CsTe₆ octahedron, angles 75 to 105°]", "Ce": "6 Te (2 at 3.21 and 4 at 3.22 Å) [CeTe₆ octahedron, angles 86 to 94°]", "Bi": "6 Te (4 at 3.17 and 2 at 3.18 Å) [BiTe₆ octahedron, angles 87 to 93°]", "Te1": "1 Bi at 3.18 Å, 2 Ce at 3.22 Å and 3 Cs (2 at 3.80 and 1 at 3.82 Å)", "Te2": "1 Bi at 3.17 Å, 2 Ce at 3.21 and 3.22 Å and 3 Cs (2 at 3.79 and 1 at 3.82 Å)"}, "lowest_mixture_of_other_formulas": [{"formula": "CsCeTe2", "space_group": "R-3m", "share_of_atoms": 0.667, "formation_energy_eV_per_atom": -1.679, "structure_is_by_analogy": true}, {"formula": "CsBiTe2", "space_group": "R-3m", "share_of_atoms": 0.333, "formation_energy_eV_per_atom": -0.742, "structure_is_by_analogy": true}], "energy_above_that_mixture_meV_per_atom": 6}, "notes_on_the_results": {"notes": ["Through its 6 Te, Ce shares edges with 3 Ce and 3 Bi. Through its 6 Te, Bi shares edges with 6 Ce. That count leaves out Cs.", "The magnetic order is undecided, since the lowest states are too close to rank with confidence.", "Spin–orbit coupling changes the gap by at most a third, and on average narrows the direct gaps by under a third of the least one, so the bands are taken not to be inverted by it. Its band edges weren't searched for again with spin–orbit coupling, so its gap with that may be too wide.", "Beside the open 4f shell of trivalent Ce, the gap in r²SCAN+rVV10 usually opens at the 4f levels, and one of this size was typically a third of HSE06's in our tests."]}, "run_times": {"relaxation_and_ground_state": ["The learned potential PET-MAD, first guess at the structure, which DFT may not use (12 atoms): 15 s on 4 vCPUs (AMD EPYC).", "r²SCAN+rVV10 single point (12 atoms, 3×3×3 k-mesh, spin-polarised): 19 min on 4 vCPUs (Intel Xeon).", "r²SCAN+rVV10 single point, 12 runs (spin-polarised): from 48 s (24 atoms, 24 k-points, light settings) to 12 min (12 atoms, 128 k-points) on 16 vCPUs (Intel Xeon), summing to 33 min.", "r²SCAN+rVV10 single point (24 atoms, 48 k-points, spin-polarised): 13 min on 32 vCPUs (Intel Xeon).", "r²SCAN+rVV10 relaxation, with its SCF unconverged (12 atoms, 45 k-points, spin-polarised): 1.8 min on 16 vCPUs (AMD EPYC).", "r²SCAN+rVV10 relaxation, 2 runs (12 atoms, spin-polarised): 3.5 min (100 k-points, 3 steps) and 14 min (45 k-points, 6 steps) on 16 vCPUs (Intel Xeon).", "r²SCAN+rVV10 relaxation, 2 runs (24 atoms, spin-polarised): 9.8 min (12 k-points, 4 steps) and 19 min (48 k-points, 2 steps) on 32 vCPUs (Intel Xeon).", "r²SCAN+rVV10 single point (12 atoms, 45 k-points, light settings): 19 s on 4 vCPUs (Intel Xeon).", "r²SCAN+rVV10 single point, 4 runs (24 atoms, spin-polarised, light settings): from 20 s (24 k-points) to 42 s (32 k-points) on 16 vCPUs, summing to 2.2 min.", "r²SCAN+rVV10 relaxation, 2 runs (24 atoms, spin-polarised): 50 s (12 k-points, 4 steps) and 2.1 min (48 k-points, 2 steps) on 16 vCPUs (Intel Xeon).", "r²SCAN+rVV10 single point with band energies, 3 runs (24 atoms, spin-polarised): from 34 s (8 k-points, bands at 8 k-points) to 2.5 min (48 k-points, bands at 37 k-points) on 16 vCPUs (Intel Xeon), summing to 5.3 min.", "r²SCAN+rVV10+SOC single point with band energies (24 atoms, 8 k-points, bands at 8 k-points): 2.8 min on 16 vCPUs (Intel Xeon).", "Together these used 41 vCPU-hours."]}}